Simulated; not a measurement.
{"formula": "CaYbInS4", "space_group": "Pnma", "property": "electric field gradients and quadrupole couplings", "method": {"name": "r²SCAN+rVV10", "program": "dft", "known_error": "In our tests on 74 crystals, none a known magnet or with a U, 83 quadrupole couplings lay typically 10% from the measured ones, but small ones can be far off, and in four salts with nearly degenerate d orbitals Fe's Mössbauer splittings were mostly 1.6 to 3 times too large."}, "notes": ["The gradients are for atoms at rest. Vzz is the tensor's principal value of largest size. A coupling is the size of eQVzz/h, for the isotope's tabulated quadrupole moment Q (Stone, IAEA, INDC(NDS)-0833, 2021). A site's number counts its element's sites in the structure's order.", "Spin–orbit coupling is left out, which can move the gradients at and beside Yb and In. In our tests it moved some heavy elements' by next to nothing, and Bi's in Bi₂Se₃ by over half.", "The gradients are those of the magnetic state, whose order, uneven filling of the orbitals or slight distortion can give a site a gradient or an asymmetry that the structure's symmetry forbids. Where it makes a site's atoms differ, the largest is given. An NQR line leaves out the hyperfine field of that order, which would split it.", "The remaining notes are on the crystal's structure and ground state.", "r²SCAN binds trivalent Yb too weakly, by about 0.6 eV for each Yb atom beyond its usual error, and divalent YbCl₂ by 0.4, in our tests against measurement. It also puts Yb's filled 4f levels too high, which narrows the gap of a compound of divalent Yb or closes it.", "Beside the open 4f shell of trivalent Ce, Eu or Yb, the gap in r²SCAN+rVV10 usually opens at the 4f levels, and was 4 to 8 times too narrow in our tests on five oxides.", "r²SCAN+rVV10 can choose the wrong magnetic order, or give one to a crystal that really has none."], "caution": "Some of these results are doubtful; see the notes after them.", "structure": {"cell": {"a": 13.575, "b": 7.969, "c": 6.566}, "sites": [["Ca", "4c", 0.2307, 0.25, 0.4922], ["Yb", "4a", 0, 0, 0], ["In", "4c", 0.4076, 0.25, 0.9154], ["S", "4c", 0.0714, 0.25, 0.7621], ["S", "4c", 0.414, 0.25, 0.2834], ["S", "8d", 0.1641, 0.5083, 0.2344]], "relaxed_in": "r²SCAN+rVV10", "starting_structure": "a calculated one from the Materials Project"}, "values": {"sites": {"Ca": {"Vzz_1e21_V_per_m2": 0.21, "asymmetry": 0.89, "isotope": "43Ca", "quadrupole_coupling_size_MHz": 0.204, "highest_NQR_line_MHz": 0.04}, "Yb": {"Vzz_1e21_V_per_m2": null}, "In": {"Vzz_1e21_V_per_m2": 6.02, "asymmetry": 0.83, "Vzz_axis": "at 81° to its shortest bond (to S)", "isotope": "115In", "quadrupole_coupling_size_MHz": 112, "highest_NQR_line_MHz": 17.6}, "S1": {"Vzz_1e21_V_per_m2": 6.7, "asymmetry": 0.09, "isotope": "33S", "quadrupole_coupling_size_MHz": 11.2, "highest_NQR_line_MHz": 5.63}, "S2": {"Vzz_1e21_V_per_m2": 9.49, "asymmetry": 0.04, "isotope": "33S", "quadrupole_coupling_size_MHz": 15.9, "highest_NQR_line_MHz": 7.96}, "S3": {"Vzz_1e21_V_per_m2": 8.26, "asymmetry": 0.31, "isotope": "33S", "quadrupole_coupling_size_MHz": 13.9, "highest_NQR_line_MHz": 7.04}}}, "ground_state": {"method": "r²SCAN+rVV10", "program": "dft", "energy_above_hull_meV_per_atom": 46, "magnetic_order": "antiferromagnetic"}, "notes_on_the_results": {"notes": ["In 10²¹ V/m², Vzz comes out as +5.53 (asymmetry 0.80) at Yb. That isn't given as a value, since the f shell may be partly filled, and this calculation can't be relied on for which of its orbitals are filled.", "By Löwdin's projections, In's p orbital along the axis of Vzz holds 0.49 electrons, and the two across it 0.53 each on average. These counts move charge from anions to cations, so they compare only between sites with like neighbours, and to about 0.03 electron. In our tests an imbalance of under 0.2 electron followed the gradient poorly.", "Where the asymmetry is near 1, Vzz's sign and axis say little.", "The remaining notes are on the crystal's structure and ground state.", "The ground state's band edges weren't searched for again with spin–orbit coupling, so its gap with that may be too wide."]}, "run_times": {"this_property": ["r²SCAN+rVV10 single point with electric field gradients (28 atoms, 60 k-points, spin-polarised): 10 min on 16 vCPUs (AMD EPYC).", "r²SCAN+rVV10 single point (28 atoms, 60 k-points, spin-polarised): 9.1 min on 16 vCPUs (AMD EPYC).", "Together these used 5.1 vCPU-hours."]}}